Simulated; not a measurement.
{"formula": "La2CoZnSb", "space_group": "P4/mmm", "property": "optical response and colour of a metal", "method": {"name": "r²SCAN+rVV10", "program": "dft", "known_error": "In our tests on 21 metals, its reflectance near 633 nm missed the measured one by 4 percentage points in the median, but by 19 to 28 in copper, TiN and AuAl₂, and in an earlier test by 38 in VN."}, "notes": ["The spectrum is that of independent particles, without local fields or spin–orbit coupling. The free electrons' damping isn't calculated, but taken as 0.1 eV. The transitions between bands are smeared by 0.1 eV, and their lifetimes, which would smooth peaks and dips, are left out.", "A reflectance is a flat surface's at normal incidence, and the colour is that of its mirror reflection in daylight. They and ε are means over polarisations. The film is free-standing and has that mean ε, and the sunlight is AM1.5G. The sphere is far smaller than the wavelength, and a value for a range is a mean over photon energy. The dip is the lowest clear local minimum from 390 to 750 nm, and its place is only rough.", "r²SCAN+rVV10 misplaces the f levels of La, so the transitions from or to them are unreliable.", "The lowest plasmon is taken as the first energy at which ε₁ rises through zero with an ε₂ under 2, or under 5 if that zero is sharp. The strongest peak of energy loss can lie far higher. Over 8 eV ε₁ often grazes zero, so the plasmon can be many eV wide, and another zero could have counted. Its energy hasn't been tested against measurement.", "The remaining notes are on the crystal's structure and ground state.", "r²SCAN puts the magnetic metals Cr, Fe and Co too low in energy beside many of their compounds, so one that has been made can seem unstable, most of all where that element is among its competing phases."], "values": {"unscreened_plasma_energy_of_free_electrons_eV": 2.75, "least_unscreened_plasma_energy_over_polarisations_eV": 2.64, "polarisation_of_plasmon_and_onset": "none, as they are those of the mean ε", "lowest_plasmon_eV": 12.86, "interband_onset_eV": null, "reflectance_percent": {"450 nm": 48, "550 nm": 45, "633 nm": 48, "650 nm": 48}, "permittivity_at_633_nm": {"ε1": 4.6, "ε2": 18}, "dip_in_reflectance": {"wavelength_nm": 510, "reflectance_percent": 44}, "interband_ε2": {"0.5 eV": 21, "0.75 eV": 30, "1 eV": 33, "1.25 eV": 23, "1.5 eV": 20, "2 eV": 17, "3 eV": 17, "5 eV": 8.1}, "colour_CIELAB": {"L*": 73, "a*": 3, "b*": -1, "C*": 3}, "sunlight_absorbed_by_an_opaque_piece_percent": 50, "daylight_through_a_10_nm_film_percent": 28, "width_of_hyperbolic_range_eV": 0.0, "absorption_of_a_small_sphere_in_water_um2_per_um3": {"400 to 700 nm": 12, "700 to 1350 nm": 5.3}, "mean_interband_ε2_from_800_to_2500_nm": 27}, "structure": {"cell": {"a": 5.189, "c": 4.635}, "sites": [["La", "2e", 0, 0.5, 0.5], ["Co", "1b", 0, 0, 0.5], ["Zn", "1a", 0, 0, 0], ["Sb", "1c", 0.5, 0.5, 0]], "relaxed_in": "r²SCAN+rVV10", "starting_structure": "a calculated one from the Alexandria database"}, "ground_state": {"method": "r²SCAN+rVV10", "program": "dft", "energy_above_hull_meV_per_atom": 150, "magnetic_order": "none"}, "notes_on_the_results": {"notes": ["The free electrons' plasma energy is 2.75 eV (2.8 across c and 2.6 along c). The mean ε₁ first rises through zero at 0.42 eV, but with an ε₂ of 27 that is too damped to count as a plasmon. The lowest zero that is sharp, or has little loss, is the plasmon at 12.86 eV.", "Up to 8 eV, the mean ε₂ of the transitions between bands has a local peak of 34 at 0.9 eV. It is already over 1 at 0.3 eV, the lowest energy that is looked at, so no onset is given. A clear window, in which it stays under 1 just above the plasmon, is looked for only where the plasmon lies under 5 eV.", "At 633 nm, by axis, ε is 2.0 + 21i across c and 9.7 + 11i along c. Depending on the polarisation, it reflects 53% across c and 39% along c, a contrast of 15 points by the unrounded values.", "The absorption of a small sphere of it in water has no strong, clear peak between 0.5 and 5 eV, but rises to 63 μm² per μm³ by 5 eV. The sphere's plasmon needs ε₁ near −3.5 and a small ε₂.", "From 3.89 eV to 4.33 eV, ε₁ is negative for one polarisation and positive for another, and that is the widest of several such stretches. But to count as hyperbolic it has to be larger in size than ε₂ in both, and no such range is 0.05 eV wide. Within that stretch it comes nearest at 4.00 eV, where ε is −3.8 + 13i across c and 0.42 + 10i along c."]}, "run_times": {"this_property": ["r²SCAN+rVV10 single point with independent-particle optics (5 atoms, 490 k-points, 245-point k-mesh for the optics, 100 bands, k·p interpolation between the k-points): 52 s on 4 vCPUs (Intel Xeon)."]}}